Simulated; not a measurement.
{"formula": "FeSi4P4", "space_group": "P1", "property": "Seebeck coefficient against doping and temperature", "of": {"carriers": "holes"}, "method": {"name": "Boltzmann equation at a constant relaxation time, on r²SCAN's bands with spin–orbit coupling", "program": "The DFT code and BoltzTraP2 26.3.1"}, "notes": ["Each mass is that of one parabolic band with as many holes and the same conductivity or Seebeck coefficient. Those are of the holes alone, and count the undoped crystal's own among them.", "The values without an axis are for grains of all orientations side by side. In so low a symmetry the axes are the conductivity's principal ones, which are found anew at each doping and temperature.", "While one sign of carrier conducts, the coefficient depends on how the relaxation time changes with energy, and not on its length. The second set of values has scattering in proportion to the density of states, which in doped crystals missed measurements by more, nearly always falling short, and sometimes had the wrong sign.", "Doping only moves the Fermi level in the static crystal's bands, which is crude at 10²¹ per cm³. Phonon drag and polarons are left out, and whether the crystal can be so doped or so heated isn't calculated.", "The remaining notes are on the crystal's structure and ground state.", "The gap in r²SCAN is typically 20 to 30% too narrow, by our tests."], "caution": "Some of these results are doubtful; see the notes after them.", "values": {"net_doping_per_cm3": [1e+18, 1e+19, 1e+20, 1e+21], "seebeck_coefficient_microvolt_per_K": {"300 K": [674, 477, 292, 148], "600 K": [794, 595, 398, 210], "900 K": [650, 637, 441, 246]}, "seebeck_coefficient_with_scattering_by_density_of_states_microvolt_per_K": {"300 K": [561, 363, 175, 64], "600 K": [696, 498, 304, 141], "900 K": [165, 565, 379, 197]}, "seebeck_coefficient_by_axis_microvolt_per_K": {"best conducting": {"300 K": [648, 451, 267, 141], "600 K": [780, 581, 385, 201], "900 K": [644, 626, 429, 236]}, "second": {"300 K": [718, 520, 327, 155], "600 K": [807, 609, 411, 216], "900 K": [678, 645, 450, 252]}, "third": {"300 K": [680, 483, 298, 151], "600 K": [800, 602, 405, 215], "900 K": [618, 644, 449, 253]}}, "conductivity_over_relaxation_time_1e18_per_ohm_m_s": {"300 K": [0.013, 0.13, 1.3, 12], "600 K": [0.011, 0.11, 1.1, 11], "900 K": [0.011, 0.096, 0.96, 9.2]}, "conductivity_over_relaxation_time_by_axis_1e18_per_ohm_m_s": {"best conducting": {"300 K": [0.02, 0.2, 1.9, 15], "600 K": [0.015, 0.14, 1.4, 13], "900 K": [0.013, 0.12, 1.2, 11]}, "second": {"300 K": [0.011, 0.11, 1.2, 13], "600 K": [0.011, 0.11, 1.1, 11], "900 K": [0.012, 0.1, 1.0, 10]}, "third": {"300 K": [0.0087, 0.087, 0.86, 8.3], "600 K": [0.0077, 0.077, 0.77, 7.4], "900 K": [0.0081, 0.069, 0.68, 6.6]}}, "undoped_seebeck_coefficient_microvolt_per_K": {"600 K": -667, "900 K": -477}, "undoped_seebeck_coefficient_with_scattering_by_density_of_states_microvolt_per_K": {"600 K": -1018, "900 K": -704}, "undoped_seebeck_coefficient_by_axis_microvolt_per_K": {"best conducting": {"600 K": -881, "900 K": -606}, "second": {"600 K": -717, "900 K": -485}, "third": {"600 K": 183, "900 K": -63}}, "undoped_conductivity_over_relaxation_time_1e18_per_ohm_m_s": {"600 K": 7.1e-05, "900 K": 0.0082}, "undoped_conductivity_over_relaxation_time_by_axis_1e18_per_ohm_m_s": {"best conducting": {"600 K": 0.00012, "900 K": 0.013}, "second": {"600 K": 5.7e-05, "900 K": 0.0069}, "third": {"600 K": 3.4e-05, "900 K": 0.0043}}, "undoped_carriers_of_each_sign_per_cm3": {"600 K": 1300000000000000.0, "900 K": 1.7e+17}, "fermi_level_below_the_valence_band_top_eV": {"300 K": [-0.13, -0.07, 0.0, 0.08], "600 K": [-0.33, -0.21, -0.09, 0.04], "900 K": [-0.56, -0.38, -0.2, -0.01]}, "conductivity_mass_in_electron_masses": {"300 K": [2.1, 2.1, 2.1, 2.3], "600 K": [2.5, 2.5, 2.5, 2.7], "900 K": [2.9, 2.9, 2.9, 3.1]}, "seebeck_mass_in_electron_masses": {"300 K": [4.1, 4.1, 4.4, 6.0], "600 K": [5.1, 5.1, 5.1, 5.2], "900 K": [4.8, 4.8, 4.8, 4.7]}, "highest_power_factor_over_relaxation_time_1e10_W_per_m_K2_s": {"300 K": 27, "600 K": 47, "900 K": 56}, "doping_at_that_power_factor_per_cm3": {"300 K": 1e+21, "600 K": 1e+21, "900 K": 1e+21}, "seebeck_coefficient_at_that_power_factor_microvolt_per_K": {"300 K": 148, "600 K": 210, "900 K": 246}, "gap_of_these_bands_eV": 1.27}, "structure": {"cell": {"a": 4.873, "b": 5.545, "c": 6.06, "alpha": 85.34, "beta": 68.37, "gamma": 70.39}, "sites": [["Fe", "1a", 0, 0, 0], ["Si", "1a", 0.2385, 0.3382, 0.431], ["Si", "1a", 0.3458, 0.5999, 0.8853], ["Si", "1a", 0.681, 0.7771, 0.2165], ["Si", "1a", 0.8473, 0.9715, 0.6973], ["P", "1a", 0.1568, 0.0112, 0.3092], ["P", "1a", 0.3296, 0.2194, 0.7686], ["P", "1a", 0.6341, 0.3998, 0.1177], ["P", "1a", 0.7637, 0.6423, 0.5646]], "relaxed_in": "r²SCAN", "starting_structure": "a calculated one from the Materials Project"}, "ground_state": {"method": "r²SCAN", "program": "dft", "energy_above_hull_meV_per_atom": 0, "magnetic_order": "none"}, "notes_on_the_results": {"notes": ["The undoped crystal's own electrons and holes change the coefficient by 10 μV/K or more up to 10¹⁸ per cm³ at 900 K, and the second set's often at heavier doping and lower temperature too. Those values hang on the gap, and on giving electrons and holes the same relaxation time. r²SCAN usually makes a gap too narrow. HSE06 gives these bands a gap of 1.76 eV.", "The bands have a gap of 1.27 eV, against a gap of 1.29 eV without spin–orbit coupling.", "Within 0.3 eV of their top, the valence bands have maxima at Γ (one valley), at the zone-boundary point k = (0.5, 0.5, 0.5) (one valley, 0.05 eV lower), at the zone-boundary point k = (0.5, 0.5, 0) (one valley, 0.08 eV lower), at Γ (one valley, 0.10 eV lower) and further off at other points. Here k is in the reciprocal axes of the conventional cell. Valleys with a barrier of under 15 meV between them count as one. Where two bands cross, the interpolation can make the crossing look like a valley.", "The sums count the calculated bands' states within 1.2 eV of the band edges, with BoltzTraP2's limit on the Fermi function's argument (fd._FD_XMAX) set to 60. For the second set, our script finds the mean squared velocity at each energy in bins of 0.005 meV, on up to eight randomly shifted k-meshes.", "BoltzTraP2 interpolated the bands from 683 k-points that symmetry leaves distinct, and misses further points near the edges by about 3 meV. As a check, the sums were repeated with those further points in the interpolation, with other random shifts. That changes the given tables of Seebeck coefficients and conductivities by 4% or less, with a coefficient's size taken as at least 86 μV/K and at most 500.", "The undoped values hang on the gap, and the coefficient above all on the assumption that electrons and holes have the same relaxation time. At 600 K they hold only for a perfect crystal, since a real one's defects can outnumber so few carriers. At 300 K so few carriers cross the gap that they aren't given.", "The highest power factor is sought among the dopings of 10¹⁷ to 10²¹ per cm³ that give the coefficient the carriers' own sign, and leave the Fermi level within 0.5 eV of the gap. At 300, 600 and 900 K it is still rising at one of those limits."], "on_the_method": {"known_error": "In our only tests with gaps over 1 eV in r²SCAN, on three oxides and TiCoSb, whose gaps reach 2.2 eV, it fell short of all 14 measured coefficients, typically by a third."}}, "run_times": {"this_property": ["r²SCAN+SOC single point with band energies, 3 runs (9 atoms, 75 k-points): from 22 s (bands at 141 k-points) to 40 s (bands at 311 k-points) on 16 vCPUs (AMD EPYC), summing to 94 s.", "BoltzTraP2, band interpolation and Boltzmann transport, 2 runs (9 atoms, 20 bands): 35 s (723 irreducible k-points) and 44 s (683 irreducible k-points) on 4 vCPUs (AMD EPYC).", "BoltzTraP2, band interpolation and search for valleys (9 atoms, 20 bands, 683 irreducible k-points): 11 s on 4 vCPUs (AMD EPYC).", "Together these used 31 vCPU-minutes."]}}